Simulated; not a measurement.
{"formula": "CsKO", "space_group": "R3m", "property": "spin–orbit splittings at the band edges", "method": {"name": "r²SCAN with spin–orbit coupling", "program": "dft", "known_error": "In our tests on 11 semiconductors with no atom heavier than tellurium, r²SCAN's split-off energies were typically 5% under the measured ones (in Carrier and Wei, arXiv:cond-mat/0403409), while its gaps are usually too narrow, and its spin splittings have had only one test against measurement (Sakano et al., arXiv:1205.3005)."}, "notes": ["The bands, and so the gap, were made self-consistent with spin–orbit coupling, with no atom moved.", "Coordinates of k are in the reciprocal axes of the conventional cell.", "The remaining notes are on the crystal's structure and ground state.", "The gap in r²SCAN+rVV10 is typically 20 to 30% too narrow, by our tests."], "caution": "The crystal's structure or ground state is in some doubt; see the notes after the results.", "values": {"r²SCAN_gap_without_the_coupling_eV": 1.82, "r²SCAN_gap_with_the_coupling_eV": 1.81, "valence_top_at": "near k = (0.25, 0.38, 1)", "conduction_bottom_at": "Γ", "valence_spin_splitting_meV": 28, "conduction_spin_splitting_meV": 0, "conduction_spin_splitting_coefficient_α_eV_Å": 0.15}, "structure": {"cell": {"a": 4.223, "c": 15.667}, "sites": [["Cs", "3a", 0, 0, 0], ["K", "3a", 0, 0, 0.4918], ["O", "3a", 0, 0, 0.7614]], "relaxed_in": "r²SCAN+rVV10", "starting_structure": "a calculated one from the Open Quantum Materials Database"}, "ground_state": {"method": "r²SCAN+rVV10", "program": "dft", "energy_above_hull_meV_per_atom": 46, "magnetic_order": "none"}, "notes_on_the_results": {"notes": ["Without the coupling, neither edge is a threefold level that lies clear of the other bands, so no split-off energy is given.", "Spins at the valence edge: the band's two branches lie 28 meV apart. The edge is a valley away from the k-points at which time reversal makes them meet, so it has no linear coefficient. Of such points the band comes nearest to the edge at the zone-boundary point k = (0, 0.5, 1), 92 meV lower, near which its branches part by 2αk, with α of 0.20 eV Å along [1 0 0], 0.06 roughly along [1 3 2], and next to nothing at right angles to both.", "Spins at the conduction edge: the band's two branches lie within 1 meV of each other. Near Γ they part by 2αk, with a linear coefficient α of 0.15 eV Å across [0 0 1] and next to nothing along it. The spins circle round the point at right angles to k, in Rashba's pattern. Their component along any one axis makes up at most 50% of their squared length, with each direction of k weighted by its splitting squared. Rashba's pattern makes up 100% of the spins' squared length, with the same weights.", "The remaining notes are on the crystal's structure and ground state.", "The crystal's strongest bonds, judged by their lengths, formed layers before its relaxation, and now form a three-dimensional network.", "An estimate puts this formula's other structure higher. It rests on a stored DFT result in the DFT code's r²SCAN, shifted by a fit to the scale of the DFT code's r²SCAN+rVV10. Only the shift depends on a structure that a learned potential relaxed."]}, "run_times": {"this_property": ["r²SCAN single point, 2 runs (3 atoms): 6 s (128 k-points) and 8 s (675 k-points) on 4 vCPUs (Intel Xeon).", "r²SCAN single point with band energies, 2 runs (3 atoms, 128 k-points): 6 s (bands at 11 k-points) and 8 s (bands at 90 k-points) on 4 vCPUs (Intel Xeon).", "r²SCAN+SOC single point with band energies (3 atoms, 128 k-points, with a search for the band edges over many further k-points): 17 s on 4 vCPUs (Intel Xeon).", "Together these used 3.0 vCPU-minutes."]}}